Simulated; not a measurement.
{"formula": "Pr3Al4Si6", "space_group": "P-3m1", "property": "relaxed structure and formation energy", "method": {"name": "r²SCAN", "program": "our DFT code", "known_error": "On compounds of trivalent lanthanides with 4f in the core in our tests, it missed measured volumes by 1.5% and five formation enthalpies by 0.1 eV per atom on average. Its competing phases and elements may have used one too. Put on one zero, their energies agreed within 0.13 meV per atom in nine of ten, but about one magnetic run in fifty ended in another state."}, "notes": ["A learned potential took the relaxation's first steps, and DFT finished it. No distortion of lower symmetry was looked for, except any that an order of spins or orbitals brings, so the crystal may be unstable against one.", "The hull is built from a list of measured and predicted phases of these elements, in the same method. Most of those were relaxed by a learned potential and then loosely by DFT, which in a few left the potential's cell as it was.", "The states at the Fermi level are averaged over about 0.1 eV.", "A label such as Pr1 counts that element's sites, in the structure's order.", "The formation energy is relative to double hcp Pr, fcc Al and diamond Si.", "Our list of phases has no other structure of this formula, so none was compared.", "Pr is calculated as trivalent, with its 4f electrons held in the core, so their moment and levels are left out. Its PAW file is pslibrary's, regenerated with an added f projector that was set by agreement with VASP.", "Holding 4f in the core leaves false steps in formation energy from one lanthanide to the next. The energy above the hull mostly cancels these steps. A frozen 4f shell overstates the lanthanides' contraction. In our r²SCAN tests against measured cells, insulators' volumes were typically 2% too large with Pr or Nd and 1 to 2% too small with Dy to Tm, against 0.5% too large with Y, La or Lu."], "structure": {"cell": {"a": 4.184, "c": 18.192}, "sites": [["Pr", "1a", 0, 0, 0], ["Pr", "2c", 0, 0, 0.388], ["Al", "2d", "1/3", "2/3", 0.14], ["Al", "2d", "1/3", "2/3", 0.7566], ["Si", "2d", "1/3", "2/3", 0.2793], ["Si", "2d", "1/3", "2/3", 0.503], ["Si", "2d", "1/3", "2/3", 0.8961]], "relaxed_in": "r²SCAN", "before_relaxation": {"source": "a calculated one from the Materials Project", "space_group": "P-3m1", "cell": {"a": 4.18, "c": 18.213}, "sites": [["Pr", "1a", 0, 0, 0], ["Pr", "2c", 0, 0, 0.3879], ["Al", "2d", "1/3", "2/3", 0.1405], ["Al", "2d", "1/3", "2/3", 0.757], ["Si", "2d", "1/3", "2/3", 0.2797], ["Si", "2d", "1/3", "2/3", 0.5032], ["Si", "2d", "1/3", "2/3", 0.8956]]}}, "values": {"formation_energy_eV_per_atom": -0.488, "energy_above_hull_meV_per_atom": 19, "band_gap_eV": 0.0, "states_at_fermi_level_per_eV_per_atom": 0.29, "unenhanced_sommerfeld_coefficient_mJ_per_K2_per_mol_of_atoms": 0.69, "density_g_per_cm3": 4.21, "volume_Å3_per_atom": 21.21, "magnetic_order_without_4f_moments": "none", "dimensions_of_bonding": 3, "is_polar": false, "nearest_neighbours_Å": {"Si–Si": 2.42, "Al–Si": 2.5, "Pr–Si": 3.07}, "neighbours": {"Pr1": "6 Si at 3.07 Å and 6 Al at 3.51 Å", "Pr2": "9 Si (6 at 3.12 and 3 at 3.20 Å) and 3 Al at 3.57 Å", "Al1 and Al2": "4 Si at 2.50 to 2.54 Å, 3 Al at 3.06 Å and 3 Pr at 3.51 to 3.57 Å", "Si1 and Si3": "4 Al at 2.50 to 2.54 Å and 3 Pr at 3.07 to 3.12 Å", "Si2": "3 Si at 2.42 Å and 6 Pr (3 at 3.12 and 3 at 3.20 Å)"}, "lowest_mixture_of_other_formulas": [{"formula": "PrAlSi", "space_group": "I4_1md", "share_of_atoms": 0.692, "formation_energy_eV_per_atom": -0.733, "structure_is_by_analogy": true}, {"formula": "Si", "share_of_atoms": 0.231}, {"formula": "Al", "share_of_atoms": 0.077}], "energy_above_that_mixture_meV_per_atom": 19}, "notes_on_the_results": {"notes": ["The relaxed crystal is itself among the listed phases, one from the Materials Project, and the Materials Project or the COD lists a sample in its space group.", "No moments survive from a start with parallel spins."]}, "run_times": {"relaxation_and_ground_state": ["Our DFT code, r²SCAN single point, 3 runs (13 atoms): from 9 s (36 k-points, spin-polarised) to 11 s (144 k-points, spin-polarised, light settings) on 4 vCPUs (AMD EPYC), summing to 29 s.", "Our DFT code, r²SCAN single point (13 atoms, 441 k-points): 7 s on 16 vCPUs (AMD EPYC).", "Our DFT code, r²SCAN relaxation (13 atoms, 225 k-points, 5 steps): 23 s on 16 vCPUs (Intel Xeon).", "Our DFT code, r²SCAN single point with band energies (13 atoms, 225 k-points, bands at 115 k-points): 11 s on 16 vCPUs (AMD EPYC).", "Together these used 13 vCPU-minutes."]}}